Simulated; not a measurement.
{"series": "Al on Cd in wurtzite CdSe", "what_changes": "the dopant's concentration, and with it the shape of its ordered array", "about": "These values are gathered from the members' own records, and the series may have further members that aren't given here. A pair of members is compared in the methods that have both. The methods disagree on it if two put it in opposite orders, each by more than any stated margin, and it's otherwise too close to tell if one is within that margin. Signs are counted likewise. A percentage is null where the mean size is within the margin. Agreement between methods doesn't show that they're right.", "quantities": [{"quantity": "free electrons for each dopant, with holes negative", "methods_and_checks": ["Plane-wave PAW calculations in VASP 6.6.1 (our patched build) of ordered supercells with the undoped lattice, on r²SCAN's structures (with rVV10 in a layered host), with no spin–orbit coupling. Our own script unfolds their bands onto the host's."], "members": [{"member": "1.39% of the Cd sites (2.4×10²⁰ cm⁻³)", "r²SCAN": 1.0, "TASK": 1.0, "LAK": 1.0}, {"member": "2.78% of the Cd sites (4.9×10²⁰ cm⁻³)", "HSE06": 1.0, "r²SCAN": 1.0, "TASK": 1.0, "LAK": 1.0}, {"member": "6.25% of the Cd sites (1.1×10²¹ cm⁻³)", "note": "In HSE06, r²SCAN, TASK and LAK its effect on the Fermi level is uncertain.", "HSE06": 1.0, "r²SCAN": 1.0, "TASK": 1.0, "LAK": 1.0}], "agreement": {"margin": 0.15, "all methods": {"on_each_member's_sign": {"agree": 3, "disagree": 0}, "on_each_pair's_order": {"agree": 0, "disagree": 0, "too_close_to_tell": 3}}, "TASK against r²SCAN": {"on_each_member's_sign": {"agree": 3, "disagree": 0}, "on_each_pair's_order": {"agree": 0, "disagree": 0, "too_close_to_tell": 3}, "mean_difference": 0.0, "mean_absolute_difference_as_percent_of_the_mean_size": 0.0, "mean_absolute_difference_in_changes_between_members_as_percent_of_their_mean_size": null}, "LAK against r²SCAN": {"on_each_member's_sign": {"agree": 3, "disagree": 0}, "on_each_pair's_order": {"agree": 0, "disagree": 0, "too_close_to_tell": 3}, "mean_difference": 0.0, "mean_absolute_difference_as_percent_of_the_mean_size": 0.0, "mean_absolute_difference_in_changes_between_members_as_percent_of_their_mean_size": null}, "HSE06 against r²SCAN": {"on_each_member's_sign": {"agree": 2, "disagree": 0}, "on_each_pair's_order": {"agree": 0, "disagree": 0, "too_close_to_tell": 1}, "mean_difference": 0.0, "mean_absolute_difference_as_percent_of_the_mean_size": 0.0, "mean_absolute_difference_in_changes_between_members_as_percent_of_their_mean_size": null}}}, {"quantity": "the change in the gap between the host's band edges, at the undoped lattice, in eV", "methods_and_checks": ["Plane-wave PAW calculations in VASP 6.6.1 (our patched build) of ordered supercells with the undoped lattice, on r²SCAN's structures (with rVV10 in a layered host), with no spin–orbit coupling. Our own script unfolds their bands onto the host's. None of these functionals has the carriers' dynamical screening, which narrows a real doped crystal's gap, and only the hybrid has part of their exchange. The gap's narrowing by carriers missed our check: for Si in β-Ga₂O₃ and Zn in GaAs, HSE06 gave only about 12% of that inferred from measurements, and the meta-GGAs about 5%. For 11 isovalent dopants in tetrahedral hosts and In₂O₃, HSE06's change of gap, with the lattice free, always had the measured sign, and a median error of 0.02 eV, or 18% (15 to 34% in the meta-GGAs). It missed our check on the differences between one host's dopants. The array's shape matters. For 147 dopants in two shapes of cell, scaled to one concentration, r²SCAN's change of gap differed by a median of 0.012 eV (28% of it), and for one in ten by over 0.04 eV, or more than its own size. The edges are the host's own, at Γ and at Γ, and each is the mean of any states that the dopant splits, at one k-point of the cell. Its own states, a split-off one or another valley may lie further into the gap."], "members": [{"member": "1.39% of the Cd sites (2.4×10²⁰ cm⁻³)", "r²SCAN": -0.007, "TASK": -0.016, "LAK": -0.007}, {"member": "2.78% of the Cd sites (4.9×10²⁰ cm⁻³)", "HSE06": -0.067, "r²SCAN": -0.023, "TASK": -0.04, "LAK": -0.024}, {"member": "6.25% of the Cd sites (1.1×10²¹ cm⁻³)", "note": "In HSE06, r²SCAN, TASK and LAK its effect on the Fermi level is uncertain.", "HSE06": -0.147, "r²SCAN": -0.086, "TASK": -0.12, "LAK": -0.088}], "agreement": {"margin": 0.01, "all methods": {"on_each_member's_sign": {"agree": 2, "disagree": 0, "too_close_to_tell": 1}, "on_each_pair's_order": {"agree": 3, "disagree": 0}}, "TASK against r²SCAN": {"on_each_member's_sign": {"agree": 2, "disagree": 0, "too_close_to_tell": 1}, "on_each_pair's_order": {"agree": 3, "disagree": 0}, "mean_difference": -0.02, "mean_absolute_difference_as_percent_of_the_mean_size": 51.7, "mean_absolute_difference_in_changes_between_members_as_percent_of_their_mean_size": 31.6}, "LAK against r²SCAN": {"on_each_member's_sign": {"agree": 2, "disagree": 0, "too_close_to_tell": 1}, "on_each_pair's_order": {"agree": 3, "disagree": 0}, "mean_difference": -0.001, "mean_absolute_difference_as_percent_of_the_mean_size": 2.6, "mean_absolute_difference_in_changes_between_members_as_percent_of_their_mean_size": 2.5}, "HSE06 against r²SCAN": {"on_each_member's_sign": {"agree": 2, "disagree": 0}, "on_each_pair's_order": {"agree": 1, "disagree": 0}, "mean_difference": -0.0525, "mean_absolute_difference_as_percent_of_the_mean_size": 96.3, "mean_absolute_difference_in_changes_between_members_as_percent_of_their_mean_size": 27.0}}}, {"quantity": "the change in the gap once the lattice is free, in eV", "methods_and_checks": ["Plane-wave PAW calculations in VASP 6.6.1 (our patched build) of ordered supercells with the undoped lattice, on r²SCAN's structures (with rVV10 in a layered host), with no spin–orbit coupling. Our own script unfolds their bands onto the host's. None of these functionals has the carriers' dynamical screening, which narrows a real doped crystal's gap, and only the hybrid has part of their exchange. The gap's narrowing by carriers missed our check: for Si in β-Ga₂O₃ and Zn in GaAs, HSE06 gave only about 12% of that inferred from measurements, and the meta-GGAs about 5%. For 11 isovalent dopants in tetrahedral hosts and In₂O₃, HSE06's change of gap, with the lattice free, always had the measured sign, and a median error of 0.02 eV, or 18% (15 to 34% in the meta-GGAs). It missed our check on the differences between one host's dopants. The array's shape matters. For 147 dopants in two shapes of cell, scaled to one concentration, r²SCAN's change of gap differed by a median of 0.012 eV (28% of it), and for one in ten by over 0.04 eV, or more than its own size. The edges are the host's own, at Γ and at Γ, and each is the mean of any states that the dopant splits, at one k-point of the cell. Its own states, a split-off one or another valley may lie further into the gap. To that is added the undoped host's change of gap, in r²SCAN, under the strain that would free the doped cell."], "members": [{"member": "1.39% of the Cd sites (2.4×10²⁰ cm⁻³)", "r²SCAN": -0.007, "TASK": -0.016, "LAK": -0.007}, {"member": "2.78% of the Cd sites (4.9×10²⁰ cm⁻³)", "HSE06": -0.068, "r²SCAN": -0.024, "TASK": -0.04, "LAK": -0.025}, {"member": "6.25% of the Cd sites (1.1×10²¹ cm⁻³)", "note": "In HSE06, r²SCAN, TASK and LAK its effect on the Fermi level is uncertain.", "HSE06": -0.143, "r²SCAN": -0.082, "TASK": -0.116, "LAK": -0.084}], "agreement": {"margin": 0.01, "all methods": {"on_each_member's_sign": {"agree": 2, "disagree": 0, "too_close_to_tell": 1}, "on_each_pair's_order": {"agree": 3, "disagree": 0}}, "TASK against r²SCAN": {"on_each_member's_sign": {"agree": 2, "disagree": 0, "too_close_to_tell": 1}, "on_each_pair's_order": {"agree": 3, "disagree": 0}, "mean_difference": -0.0197, "mean_absolute_difference_as_percent_of_the_mean_size": 52.2, "mean_absolute_difference_in_changes_between_members_as_percent_of_their_mean_size": 33.3}, "LAK against r²SCAN": {"on_each_member's_sign": {"agree": 2, "disagree": 0, "too_close_to_tell": 1}, "on_each_pair's_order": {"agree": 3, "disagree": 0}, "mean_difference": -0.001, "mean_absolute_difference_as_percent_of_the_mean_size": 2.7, "mean_absolute_difference_in_changes_between_members_as_percent_of_their_mean_size": 2.7}, "HSE06 against r²SCAN": {"on_each_member's_sign": {"agree": 2, "disagree": 0}, "on_each_pair's_order": {"agree": 1, "disagree": 0}, "mean_difference": -0.0525, "mean_absolute_difference_as_percent_of_the_mean_size": 99.1, "mean_absolute_difference_in_changes_between_members_as_percent_of_their_mean_size": 29.3}}}, {"quantity": "the Fermi level's depth into the conduction band, in eV", "methods_and_checks": ["Plane-wave PAW calculations in VASP 6.6.1 (our patched build) of ordered supercells with the undoped lattice, on r²SCAN's structures (with rVV10 in a layered host), with no spin–orbit coupling. Our own script unfolds their bands onto the host's. The rise of the absorption edge, or of the Fermi level over the valence edge, missed our check: for 10 donors in oxides and GaN, HSE06's was always above the measured one, by a median of 0.24 eV, or 82%, and the meta-GGAs' by 0.23 to 0.29 eV. It had the right order in 39 of the 41 pairs of one lab's samples that differ by over 0.05 eV. Between two shapes of cell, for 120 donors and acceptors in r²SCAN, the dopant's effect on the Fermi level differed by a median of 0.006 eV (2% of its depth), and for one in ten by over 0.04 eV (9%). Its effect on the mass differed by under 4% of the mass for nine in ten."], "members": [{"member": "1.39% of the Cd sites (2.4×10²⁰ cm⁻³)", "r²SCAN": 0.808, "TASK": 0.679, "LAK": 0.735}, {"member": "2.78% of the Cd sites (4.9×10²⁰ cm⁻³)", "HSE06": 1.111, "r²SCAN": 1.086, "TASK": 0.948, "LAK": 1.005}, {"member": "6.25% of the Cd sites (1.1×10²¹ cm⁻³)", "note": "In HSE06, r²SCAN, TASK and LAK its effect on the Fermi level is uncertain.", "HSE06": 1.558, "r²SCAN": 1.476, "TASK": 1.338, "LAK": 1.396}], "agreement": {"margin": 0.03, "all methods": {"on_each_member's_sign": {"agree": 3, "disagree": 0}, "on_each_pair's_order": {"agree": 3, "disagree": 0}}, "TASK against r²SCAN": {"on_each_member's_sign": {"agree": 3, "disagree": 0}, "on_each_pair's_order": {"agree": 3, "disagree": 0}, "mean_difference": -0.135, "mean_absolute_difference_as_percent_of_the_mean_size": 12.0, "mean_absolute_difference_in_changes_between_members_as_percent_of_their_mean_size": 1.3}, "LAK against r²SCAN": {"on_each_member's_sign": {"agree": 3, "disagree": 0}, "on_each_pair's_order": {"agree": 3, "disagree": 0}, "mean_difference": -0.078, "mean_absolute_difference_as_percent_of_the_mean_size": 6.9, "mean_absolute_difference_in_changes_between_members_as_percent_of_their_mean_size": 1.2}, "HSE06 against r²SCAN": {"on_each_member's_sign": {"agree": 2, "disagree": 0}, "on_each_pair's_order": {"agree": 1, "disagree": 0}, "mean_difference": 0.0535, "mean_absolute_difference_as_percent_of_the_mean_size": 4.2, "mean_absolute_difference_in_changes_between_members_as_percent_of_their_mean_size": 14.6}}}, {"quantity": "the electrons' optical mass, in free electron masses", "methods_and_checks": ["Plane-wave PAW calculations in VASP 6.6.1 (our patched build) of ordered supercells with the undoped lattice, on r²SCAN's structures (with rVV10 in a layered host), with no spin–orbit coupling. Our own script unfolds their bands onto the host's. The masses missed our check against measured plasma energies: for 10 pairs of host and dopant, HSE06's median error was 32%, and the meta-GGAs' 19 to 34%. In HSE06, Mo in In₂O₃ got no mass, and counts as a miss. P in Ge was within 1%, Sn in In₂O₃ about 10% too light, C in GaAs 45% too heavy, and Nb in SrTiO₃ 65% too light. Two labs' masses for Al in ZnO themselves differ by a factor of 1.8. Between two shapes of cell, for 120 donors and acceptors in r²SCAN, the dopant's effect on the Fermi level differed by a median of 0.006 eV (2% of its depth), and for one in ten by over 0.04 eV (9%). Its effect on the mass differed by under 4% of the mass for nine in ten."], "members": [{"member": "1.39% of the Cd sites (2.4×10²⁰ cm⁻³)", "r²SCAN": 0.261, "TASK": 0.275, "LAK": 0.269}, {"member": "2.78% of the Cd sites (4.9×10²⁰ cm⁻³)", "HSE06": 0.313, "r²SCAN": 0.334, "TASK": 0.343, "LAK": 0.339}, {"member": "6.25% of the Cd sites (1.1×10²¹ cm⁻³)", "note": "In HSE06, r²SCAN, TASK and LAK its effect on the Fermi level is uncertain.", "HSE06": 0.433, "r²SCAN": 0.469, "TASK": 0.473, "LAK": 0.472}], "agreement": {"margin": 0.03, "all methods": {"on_each_member's_sign": {"agree": 3, "disagree": 0}, "on_each_pair's_order": {"agree": 3, "disagree": 0}}, "TASK against r²SCAN": {"on_each_member's_sign": {"agree": 3, "disagree": 0}, "on_each_pair's_order": {"agree": 3, "disagree": 0}, "mean_difference": 0.009, "mean_absolute_difference_as_percent_of_the_mean_size": 2.5, "mean_absolute_difference_in_changes_between_members_as_percent_of_their_mean_size": 4.8}, "LAK against r²SCAN": {"on_each_member's_sign": {"agree": 3, "disagree": 0}, "on_each_pair's_order": {"agree": 3, "disagree": 0}, "mean_difference": 0.00533, "mean_absolute_difference_as_percent_of_the_mean_size": 1.5, "mean_absolute_difference_in_changes_between_members_as_percent_of_their_mean_size": 2.4}, "HSE06 against r²SCAN": {"on_each_member's_sign": {"agree": 2, "disagree": 0}, "on_each_pair's_order": {"agree": 1, "disagree": 0}, "mean_difference": -0.0285, "mean_absolute_difference_as_percent_of_the_mean_size": 7.1, "mean_absolute_difference_in_changes_between_members_as_percent_of_their_mean_size": 11.1}}}, {"quantity": "the electrons' optical mass over that of the undoped host's rigid bands with as many, less one, in %", "methods_and_checks": ["Plane-wave PAW calculations in VASP 6.6.1 (our patched build) of ordered supercells with the undoped lattice, on r²SCAN's structures (with rVV10 in a layered host), with no spin–orbit coupling. Our own script unfolds their bands onto the host's. Between two shapes of cell, for 120 donors and acceptors in r²SCAN, the dopant's effect on the Fermi level differed by a median of 0.006 eV (2% of its depth), and for one in ten by over 0.04 eV (9%). Its effect on the mass differed by under 4% of the mass for nine in ten."], "members": [{"member": "1.39% of the Cd sites (2.4×10²⁰ cm⁻³)", "r²SCAN": 0.0, "TASK": 0.0, "LAK": 0.0}, {"member": "2.78% of the Cd sites (4.9×10²⁰ cm⁻³)", "HSE06": 0.0, "r²SCAN": 1.0, "TASK": 1.0, "LAK": 1.0}, {"member": "6.25% of the Cd sites (1.1×10²¹ cm⁻³)", "note": "In HSE06, r²SCAN, TASK and LAK its effect on the Fermi level is uncertain.", "HSE06": -2.0, "r²SCAN": 0.0, "TASK": 0.0, "LAK": 0.0}], "agreement": {"margin": 8.0, "all methods": {"on_each_member's_sign": {"agree": 0, "disagree": 0, "too_close_to_tell": 3}, "on_each_pair's_order": {"agree": 0, "disagree": 0, "too_close_to_tell": 3}}, "TASK against r²SCAN": {"on_each_member's_sign": {"agree": 0, "disagree": 0, "too_close_to_tell": 3}, "on_each_pair's_order": {"agree": 0, "disagree": 0, "too_close_to_tell": 3}, "mean_difference": 0.0, "mean_absolute_difference_as_percent_of_the_mean_size": null, "mean_absolute_difference_in_changes_between_members_as_percent_of_their_mean_size": null}, "LAK against r²SCAN": {"on_each_member's_sign": {"agree": 0, "disagree": 0, "too_close_to_tell": 3}, "on_each_pair's_order": {"agree": 0, "disagree": 0, "too_close_to_tell": 3}, "mean_difference": 0.0, "mean_absolute_difference_as_percent_of_the_mean_size": null, "mean_absolute_difference_in_changes_between_members_as_percent_of_their_mean_size": null}, "HSE06 against r²SCAN": {"on_each_member's_sign": {"agree": 0, "disagree": 0, "too_close_to_tell": 2}, "on_each_pair's_order": {"agree": 0, "disagree": 0, "too_close_to_tell": 1}, "mean_difference": -1.5, "mean_absolute_difference_as_percent_of_the_mean_size": null, "mean_absolute_difference_in_changes_between_members_as_percent_of_their_mean_size": null}}}, {"quantity": "the rise of the vertical absorption edge with electrons, at the undoped lattice, in eV", "methods_and_checks": ["Plane-wave PAW calculations in VASP 6.6.1 (our patched build) of ordered supercells with the undoped lattice, on r²SCAN's structures (with rVV10 in a layered host), with no spin–orbit coupling. Our own script unfolds their bands onto the host's. None of these functionals has the carriers' dynamical screening, which narrows a real doped crystal's gap, and only the hybrid has part of their exchange. The rise of the absorption edge, or of the Fermi level over the valence edge, missed our check: for 10 donors in oxides and GaN, HSE06's was always above the measured one, by a median of 0.24 eV, or 82%, and the meta-GGAs' by 0.23 to 0.29 eV. It had the right order in 39 of the 41 pairs of one lab's samples that differ by over 0.05 eV."], "members": [{"member": "1.39% of the Cd sites (2.4×10²⁰ cm⁻³)", "r²SCAN": 0.892, "TASK": 0.753, "LAK": 0.816}, {"member": "2.78% of the Cd sites (4.9×10²⁰ cm⁻³)", "HSE06": 1.196, "r²SCAN": 1.205, "TASK": 1.051, "LAK": 1.122}, {"member": "6.25% of the Cd sites (1.1×10²¹ cm⁻³)", "note": "In HSE06, r²SCAN, TASK and LAK its effect on the Fermi level is uncertain.", "HSE06": 1.481, "r²SCAN": 1.446, "TASK": 1.27, "LAK": 1.39}], "agreement": {"margin": 0.03, "all methods": {"on_each_member's_sign": {"agree": 3, "disagree": 0}, "on_each_pair's_order": {"agree": 3, "disagree": 0}}, "TASK against r²SCAN": {"on_each_member's_sign": {"agree": 3, "disagree": 0}, "on_each_pair's_order": {"agree": 3, "disagree": 0}, "mean_difference": -0.156, "mean_absolute_difference_as_percent_of_the_mean_size": 13.2, "mean_absolute_difference_in_changes_between_members_as_percent_of_their_mean_size": 6.7}, "LAK against r²SCAN": {"on_each_member's_sign": {"agree": 3, "disagree": 0}, "on_each_pair's_order": {"agree": 3, "disagree": 0}, "mean_difference": -0.0717, "mean_absolute_difference_as_percent_of_the_mean_size": 6.1, "mean_absolute_difference_in_changes_between_members_as_percent_of_their_mean_size": 4.9}, "HSE06 against r²SCAN": {"on_each_member's_sign": {"agree": 2, "disagree": 0}, "on_each_pair's_order": {"agree": 1, "disagree": 0}, "mean_difference": 0.013, "mean_absolute_difference_as_percent_of_the_mean_size": 1.7, "mean_absolute_difference_in_changes_between_members_as_percent_of_their_mean_size": 18.3}}}, {"quantity": "the lattice's mean linear strain over the dopants' density, in Å³", "methods_and_checks": ["r²SCAN in VASP 6.6.1 (our patched build): the stress of an ordered supercell, relaxed at the undoped lattice, over the host's stiffness. Against measured lattices, for 17 dopants in Si, Ge, diamond, GaAs, GaSb and two oxides, the median error in the strain over the dopants' density was 0.25 Å³, or 9%, with every sign right, which passed our check. In those oxides, Nb's in SrTiO₃ was 1% too large, and Sn's in In₂O₃ 37% too small. It has no layered host."], "members": [{"member": "1.39% of the Cd sites (2.4×10²⁰ cm⁻³)", "r²SCAN": -0.87}, {"member": "2.78% of the Cd sites (4.9×10²⁰ cm⁻³)", "r²SCAN": -0.78}, {"member": "6.25% of the Cd sites (1.1×10²¹ cm⁻³)", "note": "In HSE06, r²SCAN, TASK and LAK its effect on the Fermi level is uncertain.", "r²SCAN": -0.85}]}]}